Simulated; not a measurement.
{"formula": "BaReH9", "space_group": "Cmcm", "property": "band gap under pressure", "method": {"name": "r²SCAN, from cells of slightly less and more volume with the shape and atoms relaxed, at 0 K", "program": "dft", "known_error": "In our tests of r²SCAN on nine mostly stiff crystals without moments, the gap's dE/d ln V was on average 1.0 eV from the measured one and its dE/dP 7 meV per GPa, though a soft crystal's error per GPa can be many times that."}, "notes": ["The slopes leave out spin–orbit coupling, which can change them.", "The remaining notes are on the crystal's structure and ground state.", "The gap in r²SCAN is typically 20 to 30% too narrow, by our tests.", "With spin–orbit coupling a gap in r²SCAN is usually too narrow, so it needn't be nearer the real one than the gap without."], "values": {"gap_slope_with_pressure_meV_per_GPa": -46.3, "gap_slope_with_log_volume_eV": 1.52, "least_direct_gap_slope_with_log_volume_eV": 1.52, "hydrostatic_bulk_modulus_GPa": 32.9}, "measured": ["Measured on BaReH9 (P63/mmc): bulk modulus 23.9 GPa (powder, X-ray diffraction in a diamond anvil cell to 33 GPa)."], "structure": {"cell": {"a": 5.287, "b": 9.145, "c": 9.363}, "sites": [["Ba", "4a", 0, 0, 0], ["Re", "4c", 0, 0.3334, 0.25], ["H", "4c", 0, 0.1527, 0.25], ["H", "8f", 0, 0.4234, 0.0946], ["H", "8g", 0.225, 0.4652, 0.25], ["H", "16h", 0.2281, 0.2656, 0.1411]], "relaxed_in": "r²SCAN", "starting_structure": "a calculated one from the Open Quantum Materials Database"}, "ground_state": {"method": "r²SCAN", "program": "dft", "energy_above_hull_meV_per_atom": 0, "band_gap_eV": 4.41, "band_gap_with_spin_orbit_eV": 4.18, "magnetic_order": "none"}, "notes_on_the_results": {"notes": ["With 2% less and more volume (steps of 0.02 in ln V), and the shape and atoms relaxed, the pressure changes by +0.69 and −0.63 GPa, which is a bulk modulus of 32.9 GPa. Each 1% of volume changes a by 0.38%, b by 0.39% and c by 0.22%.", "The r²SCAN gap changes by −33 meV when squeezed and by +28 meV when stretched, so dE/d ln V is 1.52 eV and dE/dP is −46.3 meV per GPa.", "The gap stays direct, so the least direct gap has nearly the same slope."]}, "run_times": {"this_property": ["r²SCAN relaxation in a fixed cell, 6 runs (22 atoms, 180 k-points): from 6 s (1 step) to 12 s (6 steps) on 16 vCPUs (AMD EPYC), summing to 58 s.", "r²SCAN single point with band energies, 3 runs (22 atoms, 48 k-points): from 6 s (bands at 42 k-points) to 7 s (bands at 44 k-points) on 16 vCPUs (AMD EPYC), summing to 20 s.", "Together these used 21 vCPU-minutes."]}}